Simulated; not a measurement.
{"material": "amorphous SiO₂/largely crystalline HfO₂ with an oxide layer of 75% Pa and 25% V", "family": "dipole layers between amorphous silica and largely crystalline hafnia", "design": {"dopant": "V", "codopant": "Pa", "share": 75}, "added_cations_1e14_per_cm2": {"Pa": 5.44, "V": 1.81}, "method": "Learned potentials made this structure. NEP89 quenched the two films, and PET-MAD relaxed them, and then, with every mass set to 25 u, melted the middle of the stack at 5000 K, held it at 3200 K for 4.5 ps, cooled it to 1400 K in 9 ps and then to 100 K, and relaxed it. r²SCAN at 500 eV (PAW, Γ point, dipole correction) then relaxed it for up to 12 steps, towards 0.12 eV/Å. Atoms tagged 0 stayed where the potentials put them, and those tagged 2 moved as one body. The undoped stacks' and crystalline oxides' values were calculated beforehand in the DFT code, with the same PAW files. A threshold shift is the vacuum step of a blank, which is the same stack with a layer of HfO₂, less this stack's.", "check_against_measurements": "This method missed its check: for six elements, differences between mean shifts were 0.32 V off, where 0.25 was allowed and predicting no change gives 0.44. That supports a large change's direction, and not its size. The other quantities are unchecked. No measured shift was compared for Pa. No measured shift was compared for V.", "limits": "There is no silicon channel, gate metal or fixed charge, and the layer was put at the interface by hand. The potentials have no explicit long-range electrostatics. PET-MAD's energies favour large dipoles more than r²SCAN's do, so it probably exaggerates differences between layers. The slab's free faces can set its gap. The melt's height is fixed by an assumed volume for each oxide, which the added thickness mostly repeats.", "note": "This is one small glass. Its step scatters from glass to glass by 0.6 to 1.2 V, depending on the layer, so only the mean of many is a prediction. A state's shares are as the DFT code divides it among the atoms, and another division would give other shares.", "zero_of_the_shifts": "The blank only adds HfO₂ to HfO₂, which should shift nothing, yet its vacuum step lies 0.26 ± 0.05 V from that of the stack with no layer, for an unknown cause. So the zero of these shifts is unsure by about that much, and those from the blank were mostly more negative than the measured ones.", "threshold_shift_of_all_cells_V": {"mean": -0.267, "standard_error": 0.06, "cells": 127, "mean_from_the_stack_with_no_layer": -0.001}, "r2SCAN": {"vacuum_step_hafnia_less_silica_eV": -1.738, "slab_gap_eV": 2.753, "highest_filled_state_shares": {"O": 0.96, "Si": 0.01, "Hf": 0.02, "V": 0.0, "Pa": 0.01}, "lowest_empty_state_shares": {"O": 0.21, "Si": 0.0, "Hf": 0.01, "V": 0.41, "Pa": 0.36}, "threshold_shift_V": -0.119, "largest_force_left_eV_per_angstrom": 0.146, "dopants": {"Pa": {"effective_coordination_number": 5.4, "oxygen_bond_angstrom": 2.183, "share_of_its_oxygens_on_Si": 0.17, "share_of_its_oxygens_on_Hf": 0.72}, "V": {"effective_coordination_number": 3.88, "oxygen_bond_angstrom": 1.707, "share_of_its_oxygens_on_Si": 0.0, "share_of_its_oxygens_on_Hf": 0.62}}, "Si_O_Si_bridges": 43, "oxygens_on_one_Si": 10, "O_O_bonds": 0}, "structure_from_the_learned_potentials": {"cell_angstrom": [10.5, 10.5, 30.0], "elements": "O O Si O Si O O O O O Si Si O O O O O O O Si O O Si O O O O O Si O O O O Si O Si O Si O O Si O O O Si O O O Si O Si Si Si Si Si O O O O O O O O O Si Si Si Si O Si O Si Hf O O O Hf Hf O O O O O O Hf Hf O O O O O O O O O O O O O O O Hf Hf O O Hf Hf O O Hf Hf O O O Hf O O Hf Hf Hf O Hf O O O O O Hf O O Hf Hf O Hf O O O O Hf Hf O O Hf Hf O O V Pa O O O O O O Pa O O O O O O Pa O O Pa O O V O O Pa Pa", "tags": "0001001101111000001110110011010100000101011001001011111111001111100000001122122121212221211112212222221121111222212211221121211222112111121211121111111111111111111111111111", "positions_angstrom": [[3.497, 2.172, 6.3], [4.709, 10.22, 8.627], [0.591, 2.062, 8.662], [7.329, 2.523, 9.203], [2.102, 1.363, 6.31], [1.678, 7.81, 5.202], [0.511, 6.389, 18.465], [3.983, 4.719, 12.678], [9.574, 1.588, 8.318], [8.665, 0.953, 10.685], [6.789, 3.922, 9.701], [10.236, 4.826, 11.641], [5.499, 3.908, 10.706], [1.025, 2.388, 5.644], [9.637, 4.157, 6.393], [4.038, 8.484, 5.854], [7.383, 0.137, 8.269], [5.687, 0.768, 6.46], [3.87, 10.042, 12.562], [4.998, 5.231, 11.538], [10.384, 5.703, 10.202], [10.448, 8.305, 8.935], [4.495, 1.018, 9.55], [7.924, 4.693, 10.526], [1.365, 6.654, 7.583], [8.922, 6.267, 8.013], [8.314, 7.26, 10.423], [2.397, 7.963, 9.846], [2.509, 8.99, 5.96], [6.134, 6.338, 19.141], [2.26, 10.498, 5.435], [0.818, 2.175, 10.224], [4.19, 7.248, 8.231], [8.236, 1.189, 9.137], [9.948, 6.637, 5.667], [6.011, 10.142, 7.601], [7.526, 5.428, 5.973], [3.969, 7.548, 9.826], [5.747, 3.474, 6.375], [1.277, 0.257, 11.937], [4.978, 2.168, 6.914], [9.11, 5.745, 12.453], [9.728, 3.254, 11.847], [4.911, 2.234, 8.557], [9.001, 5.64, 6.522], [2.65, 2.572, 12.114], [5.216, 6.1, 6.335], [1.629, 1.094, 7.858], [1.928, 1.485, 11.158], [0.963, 3.523, 8.022], [5.206, 9.779, 11.692], [9.552, 6.895, 9.383], [3.001, 0.732, 18.146], [2.494, 4.031, 12.862], [7.86, 6.038, 11.442], [4.13, 6.126, 10.537], [4.981, 8.54, 10.66], [1.634, 0.866, 17.241], [6.573, 4.87, 8.428], [2.074, 9.091, 7.513], [7.296, 2.399, 12.467], [5.445, 0.723, 10.836], [0.053, 9.344, 18.625], [1.313, 1.223, 14.734], [8.801, 1.896, 12.039], [6.244, 4.941, 6.82], [4.938, 7.596, 6.862], [1.471, 7.997, 8.508], [6.199, 8.6, 7.135], [1.042, 6.544, 5.984], [1.518, 5.007, 5.7], [0.704, 3.779, 6.419], [9.867, 9.742, 20.477], [6.938, 0.779, 15.164], [6.33, 6.56, 22.983], [9.83, 4.037, 22.793], [2.616, 2.454, 15.838], [8.08, 5.444, 23.275], [8.076, 9.324, 24.729], [4.999, 2.643, 20.595], [6.33, 4.035, 22.791], [7.907, 5.636, 21.136], [2.83, 6.559, 22.984], [8.891, 7.931, 20.365], [4.58, 5.445, 23.275], [1.078, 0.197, 23.261], [8.083, 6.885, 24.795], [3.391, 6.47, 18.28], [9.829, 1.316, 22.975], [4.042, 1.608, 17.23], [2.551, 8.942, 15.816], [8.873, 7.579, 17.01], [4.493, 5.276, 21.143], [4.577, 9.325, 24.733], [4.58, 6.884, 24.798], [9.628, 4.275, 19.636], [6.327, 9.288, 22.779], [4.578, 4.071, 24.744], [9.83, 6.562, 22.973], [4.578, 1.629, 24.789], [9.83, 9.291, 22.777], [6.331, 8.034, 24.365], [9.729, 2.764, 20.826], [4.621, 0.117, 21.208], [2.83, 9.285, 22.779], [2.891, 6.445, 20.251], [10.144, 1.728, 17.445], [1.114, 5.634, 21.21], [9.436, 0.106, 16.439], [1.079, 5.445, 23.274], [9.83, 8.033, 24.36], [1.08, 4.071, 24.746], [1.079, 1.628, 24.792], [3.539, 4.334, 16.708], [2.83, 8.034, 24.366], [2.829, 1.312, 22.973], [0.973, 3.314, 16.987], [5.066, 5.826, 17.222], [9.83, 2.778, 24.373], [6.329, 2.778, 24.371], [1.087, 2.637, 21.329], [10.021, 6.167, 20.151], [8.078, 4.071, 24.747], [6.028, 7.871, 17.037], [2.828, 4.035, 22.79], [1.679, 8.012, 20.376], [3.023, 0.995, 10.1], [4.578, 0.196, 23.259], [1.075, 6.884, 24.795], [6.329, 1.312, 22.977], [8.583, 10.154, 14.649], [2.896, 3.038, 20.776], [8.079, 1.629, 24.793], [2.906, 9.61, 20.534], [1.088, 10.426, 21.194], [4.298, 7.923, 20.714], [7.63, 2.635, 20.823], [1.078, 9.324, 24.731], [1.863, 5.059, 17.561], [8.079, 0.198, 23.26], [4.249, 6.644, 15.435], [9.84, 1.313, 19.38], [6.348, 0.914, 20.461], [2.829, 2.778, 24.369], [7.64, 8.378, 14.739], [1.258, 4.857, 12.211], [2.765, 7.34, 15.139], [0.265, 8.561, 16.813], [2.3, 3.797, 14.409], [2.461, 7.804, 13.545], [2.776, 1.372, 19.632], [6.85, 5.746, 16.006], [8.493, 2.686, 16.908], [5.795, 3.134, 14.945], [6.342, 4.278, 20.307], [6.387, 10.025, 12.764], [8.164, 0.128, 21.178], [6.448, 9.484, 19.616], [6.617, 1.335, 18.563], [2.491, 4.383, 19.425], [10.492, 9.041, 14.745], [6.417, 2.344, 16.809], [5.87, 4.08, 18.114], [3.885, 1.252, 14.587], [2.04, 10.094, 13.823], [3.281, 9.704, 18.555], [1.461, 6.511, 15.989], [7.33, 7.372, 16.14], [6.334, 6.082, 12.025], [9.23, 0.879, 13.229], [5.65, 1.59, 13.496], [6.502, 7.816, 20.595]]}, "structure_after_r2SCAN": {"cell_angstrom": [10.5, 10.5, 30.0], "elements": "O O Si O Si O O O O O Si Si O O O O O O O Si O O Si O O O O O Si O O O O Si O Si O Si O O Si O O O Si O O O Si O Si Si Si Si Si O O O O O O O O O Si Si Si Si O Si O Si Hf O O O Hf Hf O O O O O O Hf Hf O O O O O O O O O O O O O O O Hf Hf O O Hf Hf O O Hf Hf O O O Hf O O Hf Hf Hf O Hf O O O O O Hf O O Hf Hf O Hf O O O O Hf Hf O O Hf Hf O O V Pa O O O O O O Pa O O O O O O Pa O O Pa O O V O O Pa Pa", "tags": "0001001101111000001110110011010100000101011001001011111111001111100000001122122121212221211112212222221121111222212211221121211222112111121211121111111111111111111111111111", "positions_angstrom": [[3.497, 2.172, 6.3], [4.709, 10.22, 8.627], [0.591, 2.062, 8.662], [7.335, 2.528, 9.229], [2.102, 1.363, 6.31], [1.678, 7.81, 5.202], [1.014, 6.667, 18.478], [4.019, 4.927, 12.722], [9.574, 1.588, 8.318], [8.708, 0.972, 10.686], [6.798, 3.936, 9.713], [10.276, 4.879, 11.674], [5.523, 3.94, 10.739], [1.025, 2.388, 5.644], [9.637, 4.157, 6.393], [4.038, 8.484, 5.854], [7.383, 0.137, 8.269], [5.687, 0.768, 6.46], [3.974, 10.249, 12.613], [5.039, 5.287, 11.536], [10.417, 5.727, 10.223], [10.448, 8.305, 8.935], [4.524, 1.017, 9.557], [7.942, 4.712, 10.525], [1.365, 6.654, 7.583], [8.922, 6.267, 8.013], [8.333, 7.277, 10.41], [2.386, 7.949, 9.848], [2.509, 8.99, 5.96], [6.801, 6.536, 19.172], [2.26, 10.498, 5.435], [0.846, 2.125, 10.226], [4.19, 7.248, 8.231], [8.236, 1.189, 9.137], [9.948, 6.637, 5.667], [6.011, 10.142, 7.601], [7.526, 5.428, 5.973], [3.956, 7.55, 9.818], [5.747, 3.474, 6.375], [1.42, 0.552, 12.242], [4.978, 2.168, 6.914], [9.124, 5.78, 12.463], [9.776, 3.302, 11.833], [4.911, 2.234, 8.557], [9.001, 5.64, 6.522], [2.774, 2.802, 11.965], [5.216, 6.1, 6.335], [1.629, 1.094, 7.858], [2.016, 1.605, 11.194], [0.963, 3.523, 8.022], [5.214, 9.81, 11.675], [9.567, 6.899, 9.376], [3.853, 0.979, 18.184], [2.583, 4.148, 12.873], [7.89, 6.063, 11.429], [4.171, 6.125, 10.49], [4.912, 8.563, 10.692], [2.483, 1.237, 17.366], [6.573, 4.87, 8.428], [2.074, 9.091, 7.513], [7.358, 2.37, 12.503], [5.526, 0.72, 10.806], [0.851, 9.544, 18.537], [1.315, 1.337, 15.237], [8.87, 1.931, 12.027], [6.244, 4.941, 6.82], [4.938, 7.596, 6.862], [1.471, 7.997, 8.508], [6.199, 8.6, 7.135], [1.042, 6.544, 5.984], [1.518, 5.007, 5.7], [0.704, 3.779, 6.419], [10.667, 10.0, 20.375], [7.276, 0.837, 15.214], [7.11, 6.811, 22.966], [10.61, 4.288, 22.776], [3.204, 2.73, 15.942], [8.86, 5.696, 23.258], [8.855, 9.575, 24.712], [5.764, 2.902, 20.648], [7.11, 4.286, 22.774], [8.634, 5.922, 21.1], [3.609, 6.81, 22.968], [9.636, 8.198, 20.322], [5.359, 5.696, 23.258], [1.858, 0.448, 23.244], [8.863, 7.136, 24.778], [3.97, 6.678, 18.317], [10.609, 1.567, 22.958], [4.866, 1.852, 17.236], [2.75, 9.049, 16.0], [9.284, 7.493, 16.951], [5.293, 5.521, 21.142], [5.357, 9.576, 24.716], [5.359, 7.135, 24.781], [10.391, 4.479, 19.67], [7.106, 9.539, 22.762], [5.358, 4.322, 24.727], [10.61, 6.813, 22.956], [5.357, 1.88, 24.773], [10.61, 9.542, 22.76], [7.11, 8.285, 24.349], [10.482, 2.853, 20.708], [5.429, 0.346, 21.21], [3.609, 9.536, 22.762], [3.643, 6.692, 20.31], [10.847, 1.722, 17.154], [1.858, 5.924, 21.198], [9.814, -0.012, 16.594], [1.858, 5.696, 23.257], [10.61, 8.284, 24.343], [1.86, 4.322, 24.729], [1.859, 1.879, 24.775], [4.007, 4.532, 16.726], [3.609, 8.285, 24.349], [3.608, 1.563, 22.957], [1.512, 3.54, 17.046], [5.574, 6.009, 17.256], [10.609, 3.029, 24.356], [7.109, 3.028, 24.354], [1.817, 2.865, 21.337], [10.658, 6.362, 20.274], [8.858, 4.322, 24.73], [6.554, 7.967, 17.02], [3.607, 4.286, 22.773], [2.484, 8.278, 20.349], [3.066, 0.966, 10.162], [5.357, 0.447, 23.242], [1.854, 7.135, 24.778], [7.109, 1.563, 22.96], [9.038, 10.252, 14.746], [3.626, 3.243, 20.819], [8.859, 1.88, 24.777], [3.703, 9.872, 20.518], [1.851, 10.674, 21.157], [5.088, 8.168, 20.715], [8.383, 2.923, 20.819], [1.858, 9.574, 24.715], [2.349, 5.217, 17.692], [8.859, 0.45, 23.243], [4.727, 6.874, 15.5], [10.613, 1.487, 19.23], [7.142, 1.165, 20.477], [3.609, 3.029, 24.352], [8.065, 8.504, 14.69], [1.262, 4.94, 12.338], [3.206, 7.503, 15.231], [0.656, 8.455, 16.879], [2.512, 3.763, 14.406], [2.921, 7.973, 13.675], [3.63, 1.578, 19.691], [7.256, 5.831, 15.874], [9.142, 2.687, 16.684], [5.855, 2.987, 14.95], [7.066, 4.49, 20.245], [6.433, 9.956, 12.741], [9.014, 0.459, 21.149], [7.287, 9.732, 19.645], [7.295, 1.69, 18.599], [3.191, 4.591, 19.479], [10.896, 9.187, 14.704], [7.049, 2.532, 16.759], [6.491, 4.29, 18.046], [3.912, 1.193, 14.697], [2.239, 10.336, 14.05], [4.174, 9.957, 18.556], [1.926, 6.576, 16.025], [7.778, 7.434, 16.037], [6.372, 6.135, 12.015], [9.375, 0.964, 13.232], [5.856, 1.404, 13.604], [7.253, 8.046, 20.592]]}, "run_times": ["melt and quench of 2 cells with the learned potential PET-MAD, 64 runs (172 atoms): 1,989 to 6,439 s each on 4 vCPUs (AMD EPYC, Intel Xeon).", "r²SCAN relaxation, 128 runs (172 atoms): 423 to 2,079 s each on 16 vCPUs (AMD EPYC, Intel Xeon).", "HSE06 single point, 4 runs (172 atoms): 623 to 1,666 s each on 16 vCPUs (AMD EPYC, Intel Xeon)."]}